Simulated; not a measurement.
{"formula": "MgCo4Ge6", "space_group": "I-42m", "property": "optical response and colour of a metal", "method": {"name": "r²SCAN", "program": "dft", "known_error": "In our tests on 21 metals, its reflectance near 633 nm missed the measured one by 4 percentage points in the median, but by 19 to 28 in copper, TiN and AuAl₂, and in an earlier test by 38 in VN."}, "notes": ["The spectrum is that of independent particles, without local fields or spin–orbit coupling. The free electrons' damping isn't calculated, but taken as 0.1 eV. The transitions between bands are smeared by 0.1 eV, and their lifetimes, which would smooth peaks and dips, are left out.", "A reflectance is a flat surface's at normal incidence, and the colour is that of its mirror reflection in daylight. They and ε are means over polarisations. The film is free-standing and has that mean ε, and the sunlight is AM1.5G. The sphere is far smaller than the wavelength, and a value for a range is a mean over photon energy.", "The lowest plasmon is taken as the first energy at which ε₁ rises through zero with an ε₂ under 2, or under 5 if that zero is sharp. The strongest peak of energy loss can lie far higher. Over 8 eV ε₁ often grazes zero, so the plasmon can be many eV wide, and another zero could have counted. Its energy hasn't been tested against measurement."], "structure": {"cell": {"a": 6.102, "c": 8.602}, "sites": [["Mg", "2a", 0, 0, 0], ["Co", "8i", 0.1807, 0.1807, 0.4211], ["Ge", "4c", 0, 0.5, 0], ["Ge", "8i", 0.1662, 0.1662, 0.7055]], "relaxed_in": "r²SCAN", "starting_structure": "a calculated one from the Materials Project"}, "values": {"unscreened_plasma_energy_of_free_electrons_eV": 2.86, "least_unscreened_plasma_energy_over_polarisations_eV": 1.78, "polarisation_of_plasmon_and_onset": "across c", "lowest_plasmon_eV": 18.57, "interband_onset_eV": null, "reflectance_percent": {"450 nm": 48, "550 nm": 48, "633 nm": 46, "650 nm": 46}, "permittivity_at_633_nm": {"ε1": 14, "ε2": 16}, "interband_ε2": {"0.5 eV": 30, "0.75 eV": 24, "1 eV": 12, "1.25 eV": 11, "1.5 eV": 16, "2 eV": 16, "3 eV": 18, "5 eV": 14}, "colour_CIELAB": {"L*": 75, "a*": -2, "b*": -1, "C*": 2}, "sunlight_absorbed_by_an_opaque_piece_percent": 53, "daylight_through_a_10_nm_film_percent": 22, "width_of_hyperbolic_range_eV": 0.0, "absorption_of_a_small_sphere_in_water_um2_per_um3": {"400 to 700 nm": 8.8, "700 to 1350 nm": 4.3}, "mean_interband_ε2_from_800_to_2500_nm": 17}, "ground_state": {"method": "r²SCAN", "program": "dft", "energy_above_hull_meV_per_atom": 0, "magnetic_order": "none"}, "notes_on_the_results": {"notes": ["The free electrons' plasma energy is 2.86 eV (3.3 across c and 1.8 along c). The plasmon is given for light polarised across c, where the crystal conducts best. That polarisation's ε₁ first rises through zero at 0.91 eV, but with an ε₂ of 14 that is too damped to count as a plasmon. The lowest zero that is sharp, or has little loss, is the plasmon at 18.57 eV.", "Up to 8 eV, the mean ε₂ of the transitions between bands has a local peak of 21 at 2.4 eV. For light polarised across c, the ε₂ of the transitions between bands is already over 1 at 0.3 eV, the lowest energy that is looked at, so no onset is given. A clear window, in which it stays under 1 just above the plasmon, is looked for only where the plasmon lies under 5 eV.", "At 633 nm, depending on the polarisation, it reflects 47% across c and 44% along c, a contrast of 3 points.", "Between 0.5 and 5 eV, a small sphere of it in water absorbs with its most prominent peak at 0.92 eV, where its cross-section for each volume is 5.6 μm² per μm³ and ε is 0.76 + 14i for the polarisation that absorbs most. By 5 eV that cross-section has risen further, to 38. The sphere's plasmon needs ε₁ near −3.5 and a small ε₂.", "From 0.3 eV, the lowest energy that is looked at, to 0.90 eV, ε₁ is negative for one polarisation and positive for another, and that is the widest of several such stretches. But to count as hyperbolic it has to be larger in size than ε₂ in both, and no such range is 0.05 eV wide. Within that stretch it comes nearest at 0.52 eV, where ε is −27 + 41i across c and 34 + 20i along c."]}, "run_times": {"this_property": ["r²SCAN single point with independent-particle optics (11 atoms, 7×7×7 k-mesh, 152 bands, k·p interpolation between the k-points): 1.9 min on 4 vCPUs (AMD EPYC)."]}}